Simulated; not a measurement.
{"formula": "U2NpPuS4", "space_group": "P-1", "property": "band gap", "method": {"name": "HSE06, without phonons or spin–orbit coupling", "program": "dft", "known_error": "In our tests HSE06 left no gap in two magnets that are measured to have one of about 1 eV or more."}, "notes": ["The calculation keeps the crystal's symmetry, so it could miss a gap that needs orbitals or charges to order, or atoms to pair.", "The remaining notes are on the crystal's structure and ground state.", "A partly filled 5f shell has several states in r²SCAN, and a calculation can end in one that is up to 0.1 eV per atom above the lowest, with another gap and another ranking of the magnetic orders. In our tests, r²SCAN's volumes for metals with moments on uranium, plutonium or americium ran from 6% too small to 15% too large. An order of the 5f electrons can distort a crystal far more here than it really does: in our tests it strained a cubic one by 3.5%.", "r²SCAN can give a metal moments that are too large, or that the real one lacks, and can choose the wrong order."], "values": {"band_gap_eV": 0.0}, "structure": {"cell": {"a": 4.085, "b": 6.813, "c": 6.818, "alpha": 69.18, "beta": 86.77, "gamma": 86.98}, "sites": [["U", "1a", 0, 0, 0], ["U", "1e", 0.5, 0.5, 0], ["Np", "1f", 0.5, 0, 0.5], ["Pu", "1g", 0, 0.5, 0.5], ["S", "2i", 0.0013, 0.2499, 0.2507], ["S", "2i", 0.4998, 0.2522, 0.7496]], "relaxed_in": "r²SCAN", "starting_structure": "a calculated one from the Alexandria database"}, "ground_state": {"method": "r²SCAN", "program": "dft", "energy_above_hull_meV_per_atom": 3, "band_gap_eV": 0.0, "band_gap_with_spin_orbit_eV": 0.0, "magnetic_order": "antiferromagnetic"}, "notes_on_the_results": {"notes": ["The remaining notes are on the crystal's structure and ground state.", "The crystal's relaxation began in space group P2/m with 8 atoms in the primitive cell, and didn't keep that symmetry.", "The ground state's moments on uranium, neptunium and plutonium are the spins alone, without the orbital moments that spin–orbit coupling brings. The real moments on uranium, neptunium and plutonium, and their order, may be quite different, and in many such metals they vanish.", "DFT can miss strong correlation in the 5f bands of uranium, neptunium and plutonium, so the real states at the Fermi level may be quite different."]}, "run_times": {"this_property": ["HSE06 single point with band energies (16 atoms, 60 k-points, bands at 16 k-points, spin-polarised): 2.0 h on 32 vCPUs (Intel Xeon).", "PBEsol+U single point, with its SCF unconverged, 2 runs (16 atoms, 8 k-points, spin-polarised): 1.8 to 17 min each on 4 vCPUs (Intel Xeon).", "PBEsol+U single point (16 atoms, 8 k-points, spin-polarised): 4.7 min on 16 vCPUs (Intel Xeon).", "PBEsol+U single point, 2 runs (16 atoms, 8 k-points, spin-polarised): 37 to 56 s each on 4 vCPUs (Intel Xeon).", "PBEsol+U search for the lowest filling of the orbitals (16 atoms, 8 k-points, spin-polarised, light settings): 8.0 min on 4 vCPUs (Intel Xeon).", "HSE06 single point with band energies, with its SCF unconverged, 6 runs (16 atoms, 60 k-points, bands at 16 k-points, spin-polarised): 7.0 to 16 min each on 32 vCPUs (Intel Xeon), summing to 60 min.", "Together these used 98 vCPU-hours."]}}